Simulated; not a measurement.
{"formula": "AgGaSeS", "space_group": "Cc", "property": "band gap under pressure", "method": {"name": "r²SCAN, from cells of slightly less and more volume with the shape and atoms relaxed, at 0 K", "program": "dft", "known_error": "In our tests of r²SCAN on nine mostly stiff crystals without moments, the gap's dE/d ln V was on average 1.0 eV from the measured one and its dE/dP 7 meV per GPa, though a soft crystal's error per GPa can be many times that."}, "notes": ["The remaining notes are on the crystal's structure and ground state.", "r²SCAN puts Cu's and Ag's filled d levels too high, so such a compound's gap is typically 0.6 to 1.1 eV too narrow, and can close."], "structure": {"cell": {"a": 8.315, "b": 8.338, "c": 6.71, "beta": 127.41}, "sites": [["Ag", "4a", 0, 0.1449, 0], ["Ga", "4a", 0.0147, 0.3787, 0.5024], ["Se", "4a", 0.1504, 0.1361, 0.746], ["S", "4a", 0.1206, 0.3995, 0.2571]], "relaxed_in": "r²SCAN", "starting_structure": "a calculated one from the Materials Project"}, "values": {"gap_slope_with_pressure_meV_per_GPa": 55.4, "gap_slope_with_log_volume_eV": -3.34, "least_direct_gap_slope_with_log_volume_eV": -3.34, "hydrostatic_bulk_modulus_GPa": 60.2}, "ground_state": {"method": "r²SCAN", "program": "dft", "energy_above_hull_meV_per_atom": 3, "band_gap_eV": 1.2, "magnetic_order": "none"}, "notes_on_the_results": {"notes": ["With 2% less and more volume (steps of 0.02 in ln V), and the shape and atoms relaxed, the pressure changes by +1.24 and −1.17 GPa, which is a bulk modulus of 60.2 GPa. Each 1% of volume changes a by 0.30%, b by 0.24% and c by 0.33%, and the angles too.", "The r²SCAN gap changes by +70 meV when squeezed and by −64 meV when stretched, so dE/d ln V is −3.34 eV and dE/dP is 55.4 meV per GPa.", "The gap stays direct, so the least direct gap has nearly the same slope."]}, "run_times": {"this_property": ["r²SCAN relaxation in a fixed cell, 9 runs (8 atoms, 200 k-points): from 15 s (2 steps) to 36 s (5 steps) on 16 vCPUs (AMD EPYC), summing to 3.4 min.", "r²SCAN single point with band energies, 3 runs (8 atoms, 60 k-points, bands at 73 k-points): 20 to 23 s each on 4 vCPUs (AMD EPYC), summing to 66 s.", "Together these used 58 vCPU-minutes."]}}